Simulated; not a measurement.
{"formula": "LiIn2AsSe2", "space_group": "I-4m2", "property": "effective masses", "method": {"name": "r²SCAN+rVV10 without spin–orbit coupling or phonons, as the bare bands' conductivity masses, averaged over each edge's carriers at 300 K", "program": "The DFT code and BoltzTraP2 26.3.1", "known_error": "In our tests against HSE06 with spin–orbit coupling, r²SCAN's mean masses were 8% off for the electrons of 12 semiconductors and 13% off for the holes of nine, which were mostly too light."}, "notes": ["A carrier's mass is the harmonic mean over directions.", "The distance to the next band is the least at one k-point, among the states within 0.1 eV of the edge.", "Spin–orbit coupling on its heavy atoms can change the masses markedly.", "Spin–orbit coupling splits a degenerate valence top, and can make the holes' density-of-states mass lighter."], "caution": "The crystal's structure or ground state is in some doubt; see the notes after the results.", "structure": {"cell": {"a": 4.221, "c": 17.874}, "sites": [["Li", "2a", 0, 0, 0], ["In", "4e", 0, 0, 0.3361], ["As", "2c", 0, 0.5, 0.25], ["Se", "4f", 0, 0.5, 0.5775]], "relaxed_in": "r²SCAN+rVV10", "starting_structure": "a calculated one, made by putting other elements into a structure from the Materials Project or the Crystallography Open Database and relaxing it with the learned potential PET-OMat"}, "values": {"electron_mass_mₑ": 0.13, "electron_masses_by_direction_mₑ": {"in the ab plane": 0.12, "along c": 0.13}, "electron_density_of_states_mass_mₑ": 0.12, "effective_density_of_conduction_states_at_300_K_per_cm3": 1e+18, "conduction_bottom_at": "Γ", "distance_to_the_next_conduction_band_eV": 1.72, "hole_mass_mₑ": 0.63, "hole_masses_by_direction_mₑ": {"in the ab plane": 0.54, "along c": 0.97}, "hole_density_of_states_mass_mₑ": 1.5, "effective_density_of_valence_states_at_300_K_per_cm3": 4.7e+19, "valence_top_at": "Γ", "distance_to_the_next_valence_band_eV": 0.0}, "ground_state": {"method": "r²SCAN+rVV10", "program": "dft", "energy_above_hull_meV_per_atom": 8, "magnetic_order": "none"}, "notes_on_the_results": {"notes": ["Two bands meet at the valence top, to within 5 meV.", "The remaining notes are on the crystal's structure and ground state.", "At its size, the gap in r²SCAN+rVV10 is typically 20 to 40% too narrow, by our tests, and can be under half the real one."]}, "run_times": {"this_property": ["r²SCAN+rVV10 single point with band energies, 2 runs (6 atoms, 64 k-points): 16 s (bands at 48 k-points) and 33 s (bands at 130 k-points) on 4 vCPUs (Intel Xeon).", "r²SCAN+rVV10 single point with band energies, 4 runs (6 atoms, 64 k-points): from 11 s (bands at 204 k-points) to 25 s (bands at 320 k-points) on 16 vCPUs (Intel Xeon), summing to 66 s.", "BoltzTraP2, band interpolation and Boltzmann transport (6 atoms, 4 bands, 604 irreducible k-points): 19 s on 4 vCPUs (AMD EPYC).", "Together these used 22 vCPU-minutes."]}}